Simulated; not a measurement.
{"formula": "Rb2Ni(SeO4)2·6H2O", "space_group": "P2_1/c", "property": "surface energy and band edges", "of": {"face": "(1 0 0)", "termination": "O, with O at 0.14 Å and RbH3 at 0.59 Å beneath it as cut"}, "method": {"name": "r²SCAN+U (U = 2.4 eV on Ni) on a slab, with HSE06 for the band edges that are marked so", "program": "dft", "known_error": "Magnets with a gap are untested, and on ten faces of other crystals ionisation energies were on average 0.8 eV too low in r²SCAN and 0.4 eV off in HSE06, and up to 1.7 and 1.1 too low. No slab in those tests had a U."}, "notes": ["The slab was started in the crystal's magnetic order, and no other was tried at the face.", "The band edges are the crystal's own, and leave out the face's states in the gap.", "The moments are sizes, for each element's outermost atoms, however deep those lie. Each is within a sphere whose radius is about 0.4 of its atom's shortest bond, so a change in that bond at the face changes the value by that alone.", "The cut breaks 10.3 Rb–O (2.96 to 3.23 Å) bonds per nm², besides 3.4 H···O (1.78 Å) hydrogen bonds, for the two new faces together.", "With a U, the d or f electrons at a face may have several states, and no other was sought.", "The slab is bare and stoichiometric. A learned potential (PET-OMat) chose its cut and starting positions, from which r²SCAN+U relaxed it, with its middle held. A reconstruction may have been missed.", "The remaining notes are on the crystal's structure and ground state.", "In our tests on oxides of divalent Mn or Ni, the gap in r²SCAN with a U was mostly too narrow, by up to 1.8 eV.", "r²SCAN+U can choose the wrong magnetic order, or give one to a crystal that really has none."], "caution": "The crystal's structure or ground state is in some doubt; see the notes after the results.", "structure": {"cell": {"a": 6.348, "b": 12.548, "c": 9.255, "beta": 105.22}, "sites": [["Rb", "4e", 0.343, 0.1553, 0.6359], ["Ni", "2a", 0, 0, 0], ["H", "4e", 0.0018, 0.6821, 0.6432], ["H", "4e", 0.0715, 0.5932, 0.7659], ["H", "4e", 0.0911, 0.1246, 0.2401], ["H", "4e", 0.3121, 0.0883, 0.2051], ["H", "4e", 0.3355, 0.5543, 0.4052], ["H", "4e", 0.3227, 0.6379, 0.5269], ["Se", "4e", 0.2693, 0.6369, 0.0945], ["O", "4e", 0.0269, 0.1078, 0.8339], ["O", "4e", 0.0378, 0.6802, 0.124], ["O", "4e", 0.1606, 0.1104, 0.1592], ["O", "4e", 0.2233, 0.5643, 0.9417], ["O", "4e", 0.294, 0.5625, 0.4995], ["O", "4e", 0.4029, 0.5627, 0.2364], ["O", "4e", 0.4252, 0.7395, 0.0811]], "relaxed_in": "r²SCAN+U (U = 2.4 eV on Ni)", "starting_structure": "a measured one from the Crystallography Open Database", "slab": {"atoms": 186, "thickness_A": 18.4, "surface_cell": {"a": 9.26, "b": 12.55, "gamma": 90.0}}}, "values": {"surface_energy_J_per_m2": 0.29, "ionisation_energy_eV": 6.86, "electron_affinity_eV": 2.54, "ionisation_energy_hse06_eV": 7.7, "electron_affinity_hse06_eV": 2.14, "gap_at_face_eV": 4.12, "filled_surface_states_above_valence_top_eV": 0.2, "tensile_surface_stress_averaged_over_directions_N_per_m": 0.3, "outer_atoms_move_out_from_slab_middle_A": {"O": -0.11}, "moment_within_spheres_of_topmost_atoms_μB": {"Ni": 1.73}, "their_moment_within_spheres_in_the_crystal_μB": {"Ni": 1.74}}, "ground_state": {"method": "r²SCAN+U", "program": "dft", "energy_above_hull_meV_per_atom": 0, "magnetic_order": "ferromagnetic", "kind_of_order_is_decided_in_this_method": false}, "notes_on_the_results": {"notes": ["The remaining notes are on the crystal's structure and ground state.", "The magnetic order is undecided, since the lowest states are too close to rank with confidence."]}, "run_times": {"this_property": ["The learned potential PET-OMat, first guess at the structure, which DFT may not use (62 atoms): 14 s on 4 vCPUs (AMD EPYC).", "The learned potential PET-OMat, screening and relaxations of candidate slabs, 5 runs: from 15 s (at most 96 atoms) to 35 min (at most 200 atoms, 13 faces) on 16 vCPUs (AMD EPYC), summing to 52 min.", "r²SCAN+U relaxation in a fixed cell, 6 runs (spin-polarised, cell with vacuum): from 46 s (62 atoms, 6 k-points, 7 steps) to 14 min (310 atoms, 4 k-points, 6 steps) on 16 vCPUs, summing to 30 min.", "r²SCAN+U single point, 12 runs (spin-polarised): from 22 s (62 atoms, 24 k-points) to 6.7 min (310 atoms, 4 k-points, cell with vacuum) on 16 vCPUs, summing to 22 min.", "r²SCAN+U single point with band energies, 5 runs (spin-polarised): from 16 s (62 atoms, 12 k-points, bands at 1 k-point) to 14 min (310 atoms, 4 k-points, bands at 12 k-points, cell with vacuum) on 16 vCPUs, summing to 26 min.", "HSE06 single point with band energies (62 atoms, 12 k-points, bands at 1 k-point, spin-polarised): 77 s on 32 vCPUs (Intel Xeon).", "HSE06 single point, 3 runs (spin-polarised, cell with vacuum): from 2.4 min (62 atoms, 4 k-points) to 6.7 min (186 atoms, 1 k-point) on 16 vCPUs (Intel Xeon), summing to 15 min.", "Together these used 39 vCPU-hours.", "These runs were for 3 cuts of its faces together."]}}